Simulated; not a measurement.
{"formula": "Mn3CrSn2(PO4)6", "space_group": "P1", "property": "refractive index and optical absorption", "method": {"name": "r²SCAN+U by independent particles, moved to HSE06's gap, without excitons, local fields, phonons or spin–orbit coupling", "program": "dft", "known_error": "We have no test on magnets, and in our tests on 54 other crystals with direct gaps over 1.2 eV, it missed the refractive index measured below the gap by 3% on average."}, "notes": ["HSE06 can hold up moments and open a false gap in a compound that is really a metal, as many with one d electron or a mixed valence are.", "The onsets share the error of HSE06's gap. In our tests on 44 magnetic insulators of 3d metals, HSE06 missed the measured gap, mostly an edge of absorption, by 0.7 eV on average, and was usually too wide.", "The remaining notes are on the crystal's structure and ground state.", "In our tests on oxides, the gap in r²SCAN with a U missed measured ones by 0.5 eV on average, and was about as often too wide as too narrow.", "r²SCAN+U can choose the wrong magnetic order, or give one to a crystal that really has none.", "With a U, an order of the d orbitals can distort a crystal far more than it really does."], "caution": "Some of these results are doubtful; see the notes after them.", "structure": {"cell": {"a": 8.38, "b": 8.437, "c": 8.509, "alpha": 61.65, "beta": 62.1, "gamma": 62.24}, "sites": [["Mn", "1a", 0, 0, 0], ["Mn", "1a", 0.1823, 0.204, 0.1823], ["Mn", "1a", 0.6972, 0.703, 0.6879], ["Cr", "1a", 0.4874, 0.4961, 0.4866], ["Sn", "1a", 0.3411, 0.35, 0.3353], ["Sn", "1a", 0.8441, 0.8541, 0.8411], ["P", "1a", 0.0906, 0.4112, 0.7795], ["P", "1a", 0.3013, 0.8933, 0.5881], ["P", "1a", 0.3999, 0.7935, 0.0929], ["P", "1a", 0.5928, 0.3074, 0.8819], ["P", "1a", 0.7814, 0.1026, 0.4006], ["P", "1a", 0.8908, 0.6027, 0.2918], ["O", "1a", 0.0274, 0.2565, 0.8128], ["O", "1a", 0.0936, 0.4469, 0.2757], ["O", "1a", 0.0973, 0.909, 0.7363], ["O", "1a", 0.1545, 0.3881, 0.9283], ["O", "1a", 0.2456, 0.435, 0.5766], ["O", "1a", 0.2577, 0.8115, 0.0216], ["O", "1a", 0.2877, 0.0969, 0.4379], ["O", "1a", 0.3479, 0.7434, 0.5115], ["O", "1a", 0.3503, 0.9465, 0.1644], ["O", "1a", 0.4249, 0.5876, 0.249], ["O", "1a", 0.4447, 0.2922, 0.0849], ["O", "1a", 0.4505, 0.8508, 0.6676], ["O", "1a", 0.5125, 0.3527, 0.7345], ["O", "1a", 0.576, 0.2567, 0.4267], ["O", "1a", 0.6051, 0.7763, 0.947], ["O", "1a", 0.6728, 0.4581, 0.836], ["O", "1a", 0.7364, 0.5248, 0.3453], ["O", "1a", 0.743, 0.1046, 0.8974], ["O", "1a", 0.7591, 0.9434, 0.6027], ["O", "1a", 0.809, 0.0459, 0.2462], ["O", "1a", 0.8613, 0.6851, 0.4284], ["O", "1a", 0.9062, 0.7491, 0.0867], ["O", "1a", 0.9318, 0.1671, 0.3769], ["O", "1a", 0.9323, 0.6143, 0.7571]], "relaxed_in": "r²SCAN+U (U = 1.7 eV on Mn and 1 eV on Cr)", "starting_structure": "a calculated one from the Alexandria database"}, "values": {"refractive_index_at_long_wavelengths": 1.89, "electronic_permittivity": 3.58, "refractive_index_at_589_nm": 1.22, "refractive_index_at_589_nm_by_polarisation": {"at 55° from c": 0.87, "at 9° from a": 1.01, "at 42° from c": 1.78}, "birefringence_at_long_wavelengths": 0.221, "birefringence_at_589_nm": 0.912, "abbe_number": null, "onset_of_direct_absorption_at_1_per_μm_eV": 1.67, "onset_above_band_gap_eV": 0.01, "onset_of_direct_absorption_at_10_per_μm_eV": 1.7, "direct_absorption_at_589_nm_per_μm": 3.2, "efficiency_of_an_ideal_solar_cell_0.5_μm_thick_by_direct_absorption_percent": 20.9}, "ground_state": {"method": "r²SCAN+U", "program": "dft", "energy_above_hull_meV_per_atom": 101, "magnetic_order": "antiferromagnetic"}, "notes_on_the_results": {"notes": ["Every transition is moved up by 1.07 eV, which makes the least direct gap 1.67 eV, as in HSE06. That is also its band gap, to within 0.02 eV.", "The transition across r²SCAN+U's least direct gap is weak: its Kane energy 2|p|²/m is 0.08 eV, as a mean over polarisations. No transition at that point up to 3.0 eV higher has a mean Kane energy of 1 eV. But absorption is strong just above that gap, so the transition across the least direct gap doesn't describe the edge.", "Some polarisation reaches 1 per μm at 1.67 eV, but from 2.18 to 2.39 eV none does, and only at 3.15 eV do they all. The first polarisation lies at 48° from b and the last at 20° from c, 64° apart. In between, the strongest absorption falls back to 0.00 per μm, at 2.28 eV.", "Up to 9 eV, the mean ε₂, smoothed by 0.1 eV, has 7 peaks, of which the lowest in energy and the most prominent are 3.5 at 1.8 eV, 0.69 at 3.6 eV, 2.0 at 7.2 eV and 1.6 at 8.4 eV.", "Light of 589 nm lies above the direct gap, so the index there is the real part of a complex one, which we haven't tested and which can change fast with the wavelength. The mean index doesn't rise from 656 nm to 486, where it is 1.87 and 1.72, so it has no Abbe number.", "The mean indices, the absorption, its onsets and the efficiency are from n and k averaged over the three principal polarisations, whose permittivities are the eigenvalues of the complex tensor. The electronic permittivity is the mean of those eigenvalues in the static limit, and so needn't be the mean index squared. At 589 nm the three polarisations have indices of 0.88, 1.01 and 1.78, and coefficients 4πk/λ of 4.6, 5.0 and 0.01 per μm. The onsets that are given for single polarisations are for linear ones, which needn't be these. Where the polarisations differ much, a real film or powder can be far from their mean, depending on its grains' size and orientation.", "Sunlight (AM1.5G) offers 23.8 mA/cm² above the band gap of 1.66 eV, of which a film 500 nm thick on a mirror, with no reflection at its front, absorbs 16.8. With only the radiative loss of a perfect absorber with that gap, a film's efficiency would be 20.9%. That is as uncertain as the absorption near the edge.", "The shift exceeds the gap that it corrects, so the strength of the absorption near the edge is uncertain. Where that absorption is strong, the index is uncertain too, even at long wavelengths. In a magnet one shift for all transitions is crude, and those within an ion's own shell, which colour many such crystals, are missing.", "The remaining notes are on the crystal's structure and ground state.", "The crystal's relaxation began in space group R3 with 36 atoms in the primitive cell, and didn't keep that symmetry."]}, "run_times": {"this_property": ["HSE06 single point with band energies (72 atoms, 6 k-points, bands at 8 k-points, spin-polarised): 7.9 min on 32 vCPUs (Intel Xeon).", "r²SCAN+U single point with independent-particle optics (72 atoms, 45 k-points, 499 bands, k·p interpolation between the k-points, spin-polarised): 6.8 min on 16 vCPUs (AMD EPYC).", "r²SCAN+U single point with independent-particle optics (72 atoms, 45 k-points, 1 k-point for the optics, 129 empty bands, spin-polarised): 11 min on 16 vCPUs (Intel Xeon).", "Together these used 8.9 vCPU-hours."]}}